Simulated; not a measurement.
{"formula": "HfO2", "space_group": "P2_1/c", "property": "each d shell's own U and V, and the gap and moments with them", "method": {"name": "linear response for U and V in r²SCAN, starting from the crystal as relaxed in r²SCAN", "program": "dft", "settings": {"element": "Hf"}, "run_in": "r²SCAN+U+V", "as_run": ["The DFT code calculated U and V by linear response in r²SCAN, without spin and with no atom moved, and repeated that until they were self-consistent."], "by_quantity": ["band gap: r²SCAN with its own U and V"], "in_general": "U, the repulsion within a d shell, and V, that with the ligands' p shells, come from their occupations' response to shifted levels, self-consistently in r²SCAN, on the ground state's structure and magnetic order. A U belongs to its functional and orbitals, here the 2+ ions'. Gaps missed measured ones by 0.4 eV on average in chlorides, bromides and chalcogenides, and 1 in oxides. MnF₂'s is over 3 eV too narrow. The DFT code calculates the states, their responses and each U and V. Our own scripts take means, gaps and orbitals' shares from its outputs, and the middle of any V that it gives only as a range.", "caveats": ["U and V are calculated, but the orbitals on which they act were chosen here partly for giving gaps nearer to some measured ones, perhaps including this crystal's."]}, "notes": ["The DFT code calculated U and V by linear response in r²SCAN, without spin and with no atom moved, and repeated that until they were self-consistent."], "values": {"mean_U_by_linear_response_in_r²SCAN_in_eV": 3.03, "mean_V_to_the_ligands_by_linear_response_in_r²SCAN_in_eV": 0.82, "band_gap_by_r²SCAN+U+V_in_eV": 5.46, "band_gap_by_r²SCAN+U_with_its_own_U_and_no_V_in_eV": 5.23, "largest_moment_of_an_atom_by_r²SCAN+U+V_in_μB": 0}, "structure": {"cell": {"a": 5.114, "b": 5.181, "c": 5.296, "beta": 99.49}, "sites": [["Hf", "4e", 0.2238, 0.0419, 0.2919], ["O", "4e", 0.0521, 0.7424, 0.5214], ["O", "4e", 0.4302, 0.1665, 0.6558]], "relaxed_in": "r²SCAN", "starting_structure": "a measured one from the Crystallography Open Database"}, "notes_on_the_results": {"notes": ["U: Hf 3.03 eV. V: Hf–O 0.90 eV at 2.04 Å and 0.72 eV at 2.25 Å, with 0.77 to 0.91 eV at lengths between.", "Raising the d levels of one Hf atom drives electrons out of its shell at 0.223 per eV with the potential held, and at 0.140 once the other electrons have responded. U is roughly the difference of those two rates' reciprocals.", "Occupations of the natural d orbitals, out of 1: Hf, 1.83 electrons, 0.24 × 2, 0.18, 0.13 × 2 of each spin.", "Band gap: U and V give 5.46 eV, the same U alone gives 5.23 eV, and plain r²SCAN gives 4.59 eV.", "Within 0.3 eV of the k-mesh's band edges, the valence band is 97% O p, and the conduction band 84% Hf d and 6% O p. Here d is counted on the 2+ ions' orbitals."]}, "run_times": {"this_calculation": ["r²SCAN+U+V self-consistent Hubbard parameters by DFPT with ground states and bands (12 atoms, 24 k-points, 4-point q-mesh): 2.4 min on 16 vCPUs (AMD EPYC)."]}}